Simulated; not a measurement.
{"formula": "Sc6RuCu", "space_group": "I4/mmm", "property": "a calculation that gave no result", "of": {"calculation": "magnetocrystalline anisotropy", "settings": {"functional": "r2SCAN", "self-consistent": false}}, "method": {"name": "magnetocrystalline anisotropy, for the crystal as relaxed in r²SCAN", "program": "dft"}, "notes": ["The remaining notes are on the crystal's structure and ground state.", "r²SCAN can give a metal moments that are too large, or that the real one lacks, and can choose the wrong order."], "structure": {"cell": {"a": 4.615, "c": 15.734}, "sites": [["Sc", "4e", 0, 0, 0.2472], ["Sc", "8g", 0, 0.5, 0.0983], ["Ru", "2a", 0, 0, 0], ["Cu", "2b", 0, 0, 0.5]], "relaxed_in": "r²SCAN", "starting_structure": "a calculated one from the Alexandria database"}, "ground_state": {"method": "r²SCAN", "program": "dft", "energy_above_hull_meV_per_atom": 70, "magnetic_order": "antiferromagnetic"}, "notes_on_the_results": {"notes": ["The anisotropy is not settled, since the spins' response to spin–orbit coupling could not be solved."]}, "run_times": {"this_calculation": ["r²SCAN single point with force-theorem magnetic anisotropy, stopped by an error (16 atoms, 128 k-points, spin-polarised): 56 s on 16 vCPUs (Intel Xeon)."]}}